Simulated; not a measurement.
{"material": "amorphous SiO₂/largely crystalline HfO₂ with an oxide layer of 75% Ta and 25% Sn", "family": "dipole layers between amorphous silica and largely crystalline hafnia", "design": {"dopant": "Ta", "codopant": "Sn", "share": 25}, "added_cations_1e14_per_cm2": {"Sn": 1.81, "Ta": 5.44}, "method": "Learned potentials made this structure. NEP89 quenched the two films, and PET-MAD relaxed them, and then, with every mass set to 25 u, melted the middle of the stack at 5000 K, held it at 3200 K for 4.5 ps, cooled it to 1400 K in 9 ps and then to 100 K, and relaxed it. r²SCAN at 500 eV (PAW, Γ point, dipole correction) then relaxed it for up to 12 steps, towards 0.12 eV/Å. Atoms tagged 0 stayed where the potentials put them, and those tagged 2 moved as one body. The undoped stacks' and crystalline oxides' values were calculated beforehand in the DFT code, with the same PAW files. A threshold shift is the vacuum step of a blank, which is the same stack with a layer of HfO₂, less this stack's.", "check_against_measurements": "This method missed its check: for six elements, differences between mean shifts were 0.32 V off, where 0.25 was allowed and predicting no change gives 0.44. That supports a large change's direction, and not its size. The other quantities are unchecked. No measured shift was compared for Sn.", "limits": "There is no silicon channel, gate metal or fixed charge, and the layer was put at the interface by hand. The potentials have no explicit long-range electrostatics. PET-MAD's energies favour large dipoles more than r²SCAN's do, so it probably exaggerates differences between layers. The slab's free faces can set its gap. The melt's height is fixed by an assumed volume for each oxide, which the added thickness mostly repeats.", "note": "This is one small glass. Its step scatters from glass to glass by 0.6 to 1.2 V, depending on the layer, so only the mean of many is a prediction. A state's shares are as the DFT code divides it among the atoms, and another division would give other shares.", "zero_of_the_shifts": "The blank only adds HfO₂ to HfO₂, which should shift nothing, yet its vacuum step lies 0.26 ± 0.05 V from that of the stack with no layer, for an unknown cause. So the zero of these shifts is unsure by about that much, and those from the blank were mostly more negative than the measured ones. This layer's mean shift is negative from the blank and positive from the stack with no layer, so the calculation doesn't show which way it moves a threshold.", "threshold_shift_of_all_cells_V": {"mean": -0.155, "standard_error": 0.073, "cells": 118, "mean_from_the_stack_with_no_layer": 0.145}, "r2SCAN": {"vacuum_step_hafnia_less_silica_eV": -1.685, "slab_gap_eV": 3.18, "highest_filled_state_shares": {"Si": 0.0, "O": 0.95, "Hf": 0.05, "Ta": 0.0, "Sn": 0.0}, "lowest_empty_state_shares": {"Si": 0.03, "O": 0.53, "Hf": 0.03, "Ta": 0.08, "Sn": 0.33}, "threshold_shift_V": 0.444, "largest_force_left_eV_per_angstrom": 1.683, "dopants": {"Sn": {"effective_coordination_number": 4.6, "oxygen_bond_angstrom": 2.026, "share_of_its_oxygens_on_Si": 0.7, "share_of_its_oxygens_on_Hf": 0.4}, "Ta": {"effective_coordination_number": 5.29, "oxygen_bond_angstrom": 1.964, "share_of_its_oxygens_on_Si": 0.19, "share_of_its_oxygens_on_Hf": 0.58}}, "Si_O_Si_bridges": 41, "oxygens_on_one_Si": 14, "O_O_bonds": 0}, "structure_from_the_learned_potentials": {"cell_angstrom": [10.5, 10.5, 30.0], "elements": "Si Si O O O O Si Si O Si Si Si O O Si O O O O O Si Si Si O Si Si O O Si Si O Si O O O O O Si Si O O O O O O O O O O O Si O Si O O O Si O O O Si O O O O O O O O Si Si O O O O O Hf Hf Hf O O O Hf O O O O O Hf O Hf O Hf O O O O Hf O O Hf O Hf Hf Hf O O Hf Hf O Hf O O O O O Hf O O O O O Hf Hf Hf O Hf O Hf O O O O O O Hf O O O O O Hf O Hf Ta O O Ta Ta O O O O O O O Ta O O Sn O O O O Ta Ta O O O Sn O", "tags": "111011101000100000101010100111110001000011100110010010100101111001100101112111111212122221212121122212221112112222121112212121122211112222221121111111111111111111111111111", "positions_angstrom": [[2.003, 0.291, 12.611], [8.202, 0.971, 9.442], [1.925, 5.68, 9.781], [2.651, 1.291, 7.459], [4.121, 8.768, 11.436], [8.504, 0.539, 12.628], [0.555, 3.551, 16.917], [8.625, 1.405, 6.35], [7.807, 6.476, 12.439], [2.862, 2.906, 7.39], [1.826, 6.92, 8.743], [10.411, 3.842, 6.3], [2.724, 4.703, 13.718], [6.499, 3.457, 7.623], [7.624, 4.631, 7.667], [4.256, 3.054, 6.468], [7.015, 5.874, 6.843], [8.949, 10.359, 5.927], [9.914, 4.047, 15.88], [7.37, 8.236, 5.802], [9.569, 10.179, 11.8], [3.783, 0.12, 7.497], [2.528, 4.243, 10.221], [3.461, 9.398, 6.466], [7.671, 7.97, 11.914], [7.291, 8.768, 9.008], [8.755, 1.414, 7.993], [7.347, 4.836, 14.364], [0.064, 3.784, 11.99], [7.892, 3.849, 10.467], [4.593, 3.182, 13.669], [4.074, 4.562, 12.832], [2.096, 7.242, 5.597], [6.136, 8.044, 8.118], [7.091, 1.838, 5.864], [2.147, 1.794, 13.175], [9.135, 4.276, 7.213], [0.604, 6.722, 6.084], [6.324, 7.329, 6.654], [3.176, 3.6, 8.848], [8.992, 9.781, 20.455], [3.597, 8.172, 18.345], [7.548, 2.299, 10.085], [7.843, 4.937, 9.231], [9.776, 2.42, 5.718], [7.31, 7.923, 10.344], [1.905, 8.266, 9.721], [1.421, 3.504, 6.883], [3.222, 7.095, 7.919], [9.431, 3.878, 10.861], [3.409, 7.758, 6.441], [8.639, 8.682, 8.049], [6.854, 5.285, 12.928], [4.869, 7.239, 5.932], [5.248, 5.651, 13.003], [10.0, 7.893, 5.819], [8.78, 8.806, 6.4], [0.456, 10.323, 12.587], [7.026, 10.352, 9.256], [6.922, 4.186, 11.714], [9.0, 1.623, 13.728], [6.031, 6.164, 20.889], [2.392, 0.125, 11.036], [5.224, 0.85, 7.272], [3.758, 9.966, 8.958], [1.381, 3.443, 11.048], [3.78, 4.382, 11.258], [0.204, 5.249, 5.463], [0.657, 6.54, 7.701], [3.079, 9.335, 10.302], [5.748, 2.313, 6.751], [9.433, 0.277, 10.279], [1.0, 7.855, 18.863], [6.491, 2.232, 20.818], [7.89, 2.557, 24.531], [9.031, 2.524, 20.067], [7.406, 5.842, 19.064], [4.409, 4.499, 20.381], [4.873, 7.909, 20.345], [6.745, 6.669, 16.367], [3.449, 1.411, 15.811], [2.64, 6.062, 24.525], [10.218, 7.899, 20.465], [10.332, 2.56, 24.474], [7.543, 2.347, 13.892], [7.892, 6.056, 24.526], [2.633, 9.561, 24.529], [10.286, 7.812, 22.517], [9.036, 7.809, 24.104], [0.616, 0.273, 18.755], [6.45, 9.557, 23.004], [0.916, 2.516, 20.935], [9.037, 0.806, 24.106], [0.666, 6.069, 20.878], [7.563, 4.303, 22.714], [8.575, 4.977, 20.311], [5.956, 4.233, 19.203], [3.784, 0.808, 24.104], [5.036, 0.807, 22.519], [7.565, 0.804, 22.718], [9.948, 0.311, 16.906], [5.036, 7.806, 22.517], [3.784, 7.81, 24.101], [3.786, 4.309, 24.106], [10.186, 0.892, 20.381], [6.209, 9.62, 20.663], [5.915, 2.181, 16.087], [1.2, 6.062, 22.998], [7.58, 9.333, 19.026], [9.672, 6.726, 15.222], [6.45, 6.056, 23.003], [7.564, 7.808, 22.716], [5.036, 4.307, 22.521], [10.287, 0.808, 22.518], [1.022, 9.541, 20.909], [10.333, 6.061, 24.471], [10.318, 7.634, 16.916], [8.222, 0.899, 18.35], [8.874, 9.037, 17.504], [2.314, 7.812, 22.71], [2.315, 0.811, 22.713], [3.479, 6.454, 20.259], [6.449, 2.554, 23.004], [8.398, 5.267, 16.004], [1.197, 9.561, 22.999], [5.765, 1.511, 18.559], [4.759, 0.971, 20.337], [10.328, 9.561, 24.474], [1.201, 2.56, 23.001], [2.639, 2.561, 24.53], [3.809, 2.609, 20.676], [1.45, 6.403, 16.864], [7.835, 3.954, 17.753], [0.522, 1.964, 16.935], [5.075, 9.557, 24.472], [9.037, 4.305, 24.102], [5.081, 2.557, 24.478], [5.082, 6.061, 24.477], [7.885, 9.557, 24.537], [2.315, 4.31, 22.714], [3.06, 4.56, 18.836], [10.388, 4.218, 20.307], [10.287, 4.306, 22.516], [2.25, 9.596, 19.112], [5.83, 1.775, 14.196], [6.524, 8.691, 12.775], [10.092, 2.624, 13.059], [2.716, 6.286, 18.242], [4.796, 9.377, 13.3], [2.918, 9.813, 13.524], [8.963, 6.287, 17.724], [4.171, 6.174, 17.028], [0.675, 9.36, 16.39], [5.806, 9.583, 17.305], [3.64, 9.647, 20.593], [9.148, 8.632, 11.941], [7.363, 2.616, 19.041], [4.74, 8.186, 14.946], [8.375, 7.57, 19.824], [2.632, 2.855, 14.738], [6.145, 7.612, 18.734], [5.467, 0.038, 14.975], [0.401, 4.189, 18.399], [5.273, 0.65, 12.703], [4.876, 0.769, 16.915], [5.289, 7.694, 16.7], [1.98, 3.932, 16.192], [9.347, 0.897, 15.097], [3.571, 0.498, 18.39], [1.04, 6.457, 14.023], [0.158, 5.156, 12.78]]}, "structure_after_r2SCAN": {"cell_angstrom": [10.5, 10.5, 30.0], "elements": "Si Si O O O O Si Si O Si Si Si O O Si O O O O O Si Si Si O Si Si O O Si Si O Si O O O O O Si Si O O O O O O O O O O O Si O Si O O O Si O O O Si O O O O O O O O Si Si O O O O O Hf Hf Hf O O O Hf O O O O O Hf O Hf O Hf O O O O Hf O O Hf O Hf Hf Hf O O Hf Hf O Hf O O O O O Hf O O O O O Hf Hf Hf O Hf O Hf O O O O O O Hf O O O O O Hf O Hf Ta O O Ta Ta O O O O O O O Ta O O Sn O O O O Ta Ta O O O Sn O", "tags": "111011101000100000101010100111110001000011100110010010100101111001100101112111111212122221212121122212221112112222121112212121122211112222221121111111111111111111111111111", "positions_angstrom": [[2.004, 0.25, 12.552], [8.193, 0.991, 9.444], [1.906, 5.683, 9.768], [2.651, 1.291, 7.459], [4.15, 8.805, 11.358], [8.558, 0.438, 12.763], [0.805, 3.642, 16.63], [8.625, 1.405, 6.35], [7.782, 6.568, 12.518], [2.862, 2.906, 7.39], [1.826, 6.92, 8.743], [10.411, 3.842, 6.3], [2.723, 5.106, 13.708], [6.499, 3.457, 7.623], [7.624, 4.631, 7.667], [4.256, 3.054, 6.468], [7.015, 5.874, 6.843], [8.949, 10.359, 5.927], [10.191, 4.311, 15.629], [7.37, 8.236, 5.802], [9.596, 10.174, 11.808], [3.783, 0.12, 7.497], [2.51, 4.254, 10.203], [3.461, 9.398, 6.466], [7.699, 8.001, 11.844], [7.291, 8.768, 9.008], [8.755, 1.414, 7.993], [7.344, 4.82, 14.291], [0.072, 3.831, 11.973], [7.859, 3.879, 10.461], [4.35, 3.257, 13.644], [3.988, 4.694, 12.844], [2.096, 7.242, 5.597], [6.136, 8.044, 8.118], [7.091, 1.838, 5.864], [2.11, 1.773, 13.082], [9.135, 4.276, 7.213], [0.604, 6.722, 6.084], [6.324, 7.329, 6.654], [3.176, 3.6, 8.848], [9.174, 9.976, 20.192], [3.687, 8.474, 17.816], [7.54, 2.318, 10.107], [7.843, 4.937, 9.231], [9.776, 2.42, 5.718], [7.322, 7.848, 10.295], [1.887, 8.264, 9.716], [1.421, 3.504, 6.883], [3.222, 7.095, 7.919], [9.366, 3.966, 10.951], [3.409, 7.758, 6.441], [8.639, 8.682, 8.049], [6.813, 5.348, 12.876], [4.869, 7.239, 5.932], [5.224, 5.715, 13.019], [10.0, 7.893, 5.819], [8.78, 8.806, 6.4], [0.48, 10.255, 12.61], [7.026, 10.352, 9.256], [6.82, 4.317, 11.618], [8.918, 1.748, 13.638], [6.12, 6.391, 20.555], [2.346, 0.109, 10.977], [5.224, 0.85, 7.272], [3.758, 9.966, 8.958], [1.34, 3.447, 10.999], [3.719, 4.446, 11.281], [0.204, 5.249, 5.463], [0.657, 6.54, 7.701], [3.05, 9.331, 10.254], [5.748, 2.313, 6.751], [9.422, 0.364, 10.333], [1.13, 8.069, 18.416], [6.556, 2.587, 20.552], [7.993, 2.819, 24.198], [9.104, 2.75, 20.001], [7.464, 6.164, 18.731], [4.516, 4.754, 20.036], [4.996, 8.195, 20.12], [6.844, 6.726, 16.343], [3.598, 1.117, 15.619], [2.743, 6.323, 24.192], [10.355, 8.145, 20.138], [10.434, 2.822, 24.141], [7.478, 2.472, 13.421], [7.995, 6.317, 24.193], [2.736, 9.822, 24.196], [10.388, 8.074, 22.184], [9.139, 8.07, 23.771], [0.849, 0.649, 18.369], [6.552, 9.818, 22.671], [1.036, 2.753, 20.609], [9.14, 1.068, 23.773], [0.731, 6.302, 20.495], [7.666, 4.565, 22.381], [8.581, 5.045, 19.821], [6.045, 4.493, 18.796], [3.886, 1.07, 23.771], [5.138, 1.069, 22.186], [7.668, 1.066, 22.385], [10.039, 0.554, 16.682], [5.139, 8.068, 22.184], [3.886, 8.071, 23.768], [3.889, 4.571, 23.773], [10.319, 1.142, 20.03], [6.344, 9.9, 20.385], [5.9, 2.438, 15.802], [1.303, 6.323, 22.665], [7.723, 9.63, 18.814], [9.838, 6.876, 14.926], [6.553, 6.317, 22.67], [7.667, 8.07, 22.383], [5.138, 4.569, 22.188], [10.39, 1.07, 22.185], [1.171, 9.767, 20.508], [10.435, 6.322, 24.138], [10.368, 7.917, 16.601], [8.587, 1.161, 18.252], [8.965, 9.289, 17.214], [2.416, 8.074, 22.377], [2.418, 1.073, 22.38], [3.58, 6.796, 19.817], [6.552, 2.816, 22.671], [8.385, 5.402, 15.864], [1.3, 9.823, 22.666], [6.104, 1.655, 18.305], [4.893, 1.251, 20.034], [10.431, 9.823, 24.14], [1.303, 2.822, 22.668], [2.741, 2.822, 24.197], [3.926, 2.891, 20.252], [1.556, 6.628, 16.295], [7.978, 4.074, 17.336], [0.863, 2.105, 16.171], [5.177, 9.818, 24.138], [9.14, 4.567, 23.768], [5.183, 2.818, 24.145], [5.185, 6.322, 24.144], [7.988, 9.819, 24.204], [2.417, 4.572, 22.381], [2.969, 4.871, 18.598], [10.458, 4.419, 20.032], [10.389, 4.568, 22.183], [2.412, 9.874, 18.749], [5.791, 1.938, 13.908], [6.557, 8.832, 12.592], [10.12, 2.644, 13.035], [2.786, 6.558, 17.892], [4.854, 9.532, 13.098], [2.96, 9.8, 13.451], [9.147, 6.487, 17.46], [4.279, 6.32, 16.798], [0.687, 9.628, 15.993], [6.081, 9.765, 17.037], [3.762, 9.877, 20.25], [9.181, 8.622, 11.827], [7.525, 2.938, 18.885], [4.89, 8.36, 14.802], [8.491, 7.799, 19.534], [2.56, 2.531, 14.797], [6.218, 7.912, 18.512], [5.765, 0.205, 14.706], [0.422, 4.054, 18.106], [5.101, 0.833, 12.472], [5.166, 0.92, 16.675], [5.37, 7.89, 16.533], [2.233, 4.083, 15.977], [9.073, 1.354, 15.169], [3.83, 0.769, 18.171], [0.988, 5.746, 14.535], [0.236, 5.194, 12.784]]}, "run_times": ["melt and quench of 2 cells with the learned potential PET-MAD, 64 runs (171 atoms): 2,475 to 5,397 s each on 4 vCPUs (AMD EPYC, Intel Xeon).", "r²SCAN relaxation, 128 runs (171 atoms): 139 to 2,448 s each on 16 vCPUs (AMD EPYC, Intel Xeon).", "HSE06 single point, 4 runs (171 atoms): 484 to 1,053 s each on 16 vCPUs (AMD EPYC, Intel Xeon)."]}